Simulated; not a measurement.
{"material": "amorphous Si₈₅B₁₅ oxynitride with 75% N", "family": "silicate glasses and oxynitrides", "design": {"base": "Si", "second": "B", "second_percent": 15, "third": null, "third_percent": 0, "fourth": null, "fourth_percent": 0, "nitrogen": 75}, "nominal_atomic_percent": {"B": 6.25, "N": 43.75, "O": 14.58, "Si": 35.42}, "method": "One cell of this glass, which learned potentials quenched from the melt and DFT then relaxed. One cell's values scatter about the glass's. Springs kept the hot anions from pairing. So fast a quench leaves more disorder than a real glass has, and the composition may really crystallise or unmix. VASP then calculated the cells in r²SCAN+rVV10 at one k-point, without spin. A cell counts as relaxed if no force is over 0.15 eV/Å. A learned potential proposes how the ions follow a strain or a field, and directions in which it slides are pinned. That can leave one cell's modulus a fifth too high. The moduli are Voigt's averages, an upper bound. Neighbours are counted within 1.32 times the cation's usual distance to its three nearest anions, and their means are over the cations. The mean bond length averages each kind of bond's median. The formation energy is from the elements' crystals and molecules, whose runs had their own cutoff and k-meshes, with no correction. The electrons' responses are plain r²SCAN's. The spectrum is of independent electrons on a finer mesh, with the empty bands raised by HSE06's shift. Tauc's line is fitted where α is 30,000 to 200,000 per cm, and no gap is given where it ends well below the cells' lowest transitions. The index is at 633 nm, from ε∞ in a finite field, with that spectrum's dispersion.", "check_against_measurements": {"summary": "Against measurements on dense films and bulk glasses of oxides and oxynitrides, this method's mean error, and its root-mean-square error in a change, were: density 1% low and 5% (45 cases); Young's modulus 18% low and 21% (29 cases); index 1% high and 3% (34 cases); dielectric constant κ 3% low and 37% (76 cases); Tauc gap 13% low and 23% (31 cases, and 1 with no value). Over amorphous materials of all sorts, they were 1% high and 2% for 50 bond lengths, and 1% high and 13% for 53 coordination numbers. No formation energy or thermal conductivity was compared.", "properties": {"density": {"bar": "met", "least_change_taken_as_resolved": "12%"}, "Young's modulus": {"bar": "missed, with an error in a change of 21% (23% among films), against a bar of 11% and 64% for predicting no change", "least_change_taken_as_resolved": "26%"}, "refractive index": {"bar": "missed, with an error in a change of 4.1% among films, against a bar of 3.5% and 19% for predicting no change", "least_change_taken_as_resolved": "7%"}, "dielectric constant κ": {"bar": "missed, with an error in a change of 37% (45% among films), against a bar of 15% and 90% for predicting no change", "least_change_taken_as_resolved": "45%"}, "Tauc gap": {"bar": "missed, with an error in a change of 23%, against a bar of 9% and 39% for predicting no change", "least_change_taken_as_resolved": "26%"}, "mean bond length": {"bar": "missed, with an error in a change of 2.7% among films, against a bar of 2% and 22% for predicting no change", "least_change_taken_as_resolved": "4%"}, "mean coordination number": {"bar": "missed, with an error in a change of 13% (15% among films), against a bar of 10% and 69% for predicting no change", "least_change_taken_as_resolved": "17%"}}}, "atoms_in_the_cell": {"B": 6, "N": 42, "O": 14, "Si": 34}, "density_g_per_cm3": 2.751, "youngs_modulus_gpa": 199.404, "mean_coordination": 3.825, "mean_bond_length_angstrom": 1.687, "formation_energy_ev_per_atom": -1.423, "bulk_modulus_gpa": 136.375, "shear_modulus_gpa": 79.361, "failures": [], "structure_from_the_learned_potential": {"cubic_cell_side_angstrom": 10.359, "positions_angstrom": {"B": [[5.131, 5.408, 1.404], [2.051, 4.027, 7.888], [9.887, 2.767, 4.324], [1.103, 3.666, 3.988], [3.629, 2.768, 9.16], [2.253, 0.718, 9.463]], "N": [[3.372, 4.056, 8.639], [2.317, 3.257, 6.601], [7.714, 9.849, 0.511], [4.548, 1.678, 2.442], [6.309, 9.335, 8.202], [3.02, 5.891, 6.817], [0.894, 4.771, 8.41], [4.175, 8.46, 6.735], [2.957, 1.57, 8.531], [4.728, 6.732, 0.968], [7.614, 1.341, 7.543], [6.215, 5.056, 0.522], [2.448, 10.259, 2.995], [10.114, 4.183, 3.869], [7.477, 7.354, 10.024], [9.165, 3.128, 7.854], [2.275, 4.502, 4.127], [4.978, 9.504, 1.496], [8.731, 6.301, 2.131], [7.135, 8.473, 3.132], [7.429, 10.11, 5.621], [10.349, 7.147, 9.908], [9.505, 1.205, 9.682], [1.47, 7.719, 7.941], [2.201, 8.465, 0.665], [2.634, 0.565, 5.642], [4.666, 4.327, 5.361], [5.046, 1.583, 6.567], [8.421, 6.251, 4.665], [5.231, 6.573, 8.519], [0.055, 9.998, 4.465], [6.286, 3.043, 4.096], [8.947, 2.06, 5.147], [2.432, 0.901, 0.519], [6.979, 0.538, 2.931], [4.841, 9.76, 4.327], [8.819, 4.789, 10.129], [9.27, 6.025, 7.542], [0.86, 2.227, 4.027], [4.516, 4.593, 2.428], [1.242, 10.027, 9.093], [2.162, 8.3, 5.271]], "O": [[2.835, 6.4, 9.626], [7.299, 2.963, 1.771], [6.952, 3.675, 6.476], [2.368, 3.307, 1.688], [4.328, 2.641, 10.316], [9.031, 9.194, 8.661], [9.671, 8.082, 5.996], [6.97, 7.344, 6.575], [2.289, 5.99, 1.826], [0.422, 7.052, 3.797], [0.081, 10.055, 1.483], [6.172, 5.964, 3.545], [7.124, 2.747, 9.711], [10.05, 0.431, 6.898]], "Si": [[6.592, 9.567, 1.822], [7.569, 8.94, 9.354], [5.464, 4.544, 3.841], [8.525, 6.884, 6.242], [9.159, 0.331, 5.494], [0.477, 8.331, 4.84], [6.598, 9.746, 4.186], [1.806, 9.963, 1.441], [0.418, 6.461, 8.319], [6.263, 2.064, 2.726], [3.188, 1.709, 6.795], [3.73, 5.699, 8.436], [6.423, 0.33, 7.012], [3.034, 4.541, 5.675], [1.281, 8.341, 9.562], [2.658, 7.549, 6.71], [8.935, 6.458, 0.378], [8.285, 2.078, 8.872], [5.659, 7.88, 7.434], [5.964, 6.552, 10.086], [9.516, 4.579, 8.506], [3.446, 2.141, 1.23], [2.841, 4.633, 2.519], [9.68, 5.839, 3.587], [10.105, 0.051, 8.434], [5.669, 2.984, 5.712], [7.419, 3.909, 0.444], [4.247, 10.327, 2.755], [8.205, 2.672, 6.552], [7.504, 6.847, 3.323], [1.497, 0.659, 4.294], [3.058, 6.984, 0.788], [9.218, 0.176, 0.608], [3.546, 9.424, 5.402]]}}, "structure_relaxed_by_dft": {"cubic_cell_side_angstrom": 10.341, "positions_angstrom": {"B": [[5.13, 5.41, 1.41], [2.046, 4.019, 7.884], [9.856, 2.75, 4.31], [1.108, 3.646, 3.978], [3.646, 2.761, 9.144], [2.259, 0.721, 9.454]], "N": [[3.37, 4.053, 8.637], [2.305, 3.253, 6.597], [7.692, 9.833, 0.494], [4.543, 1.671, 2.443], [6.286, 9.317, 8.187], [3.004, 5.88, 6.816], [0.892, 4.767, 8.394], [4.164, 8.427, 6.72], [2.97, 1.563, 8.518], [4.735, 6.736, 0.97], [7.606, 1.331, 7.517], [6.215, 5.049, 0.528], [2.442, 10.233, 2.999], [10.102, 4.169, 3.861], [7.477, 7.342, 10.005], [9.161, 3.112, 7.832], [2.275, 4.482, 4.115], [4.958, 9.473, 1.488], [8.711, 6.282, 2.134], [7.123, 8.455, 3.112], [7.409, 10.086, 5.608], [10.329, 7.14, 9.901], [9.474, 1.179, 9.658], [1.452, 7.717, 7.925], [2.184, 8.466, 0.672], [2.633, 0.564, 5.631], [4.648, 4.321, 5.356], [5.04, 1.574, 6.555], [8.405, 6.233, 4.661], [5.236, 6.549, 8.501], [0.049, 9.973, 4.446], [6.281, 3.04, 4.093], [8.918, 2.046, 5.125], [2.426, 0.907, 0.531], [6.965, 0.533, 2.92], [4.83, 9.735, 4.322], [8.801, 4.781, 10.106], [9.252, 6.013, 7.525], [0.853, 2.213, 4.01], [4.516, 4.587, 2.421], [1.253, 10.018, 9.071], [2.151, 8.288, 5.264]], "O": [[2.843, 6.428, 9.61], [7.302, 2.955, 1.764], [6.943, 3.673, 6.475], [2.359, 3.318, 1.663], [4.343, 2.626, 10.304], [9.016, 9.163, 8.61], [9.649, 8.065, 5.981], [6.948, 7.339, 6.543], [2.298, 5.998, 1.823], [0.426, 7.021, 3.799], [0.078, 10.062, 1.497], [6.148, 5.965, 3.57], [7.106, 2.748, 9.676], [10.044, 0.429, 6.876]], "Si": [[6.574, 9.548, 1.801], [7.564, 8.926, 9.324], [5.45, 4.536, 3.841], [8.505, 6.87, 6.234], [9.139, 0.316, 5.484], [0.471, 8.315, 4.824], [6.585, 9.719, 4.176], [1.789, 9.958, 1.448], [0.413, 6.455, 8.313], [6.258, 2.066, 2.724], [3.181, 1.706, 6.784], [3.727, 5.691, 8.436], [6.403, 0.332, 6.999], [3.016, 4.536, 5.67], [1.267, 8.337, 9.553], [2.642, 7.538, 6.702], [8.923, 6.449, 0.38], [8.269, 2.065, 8.848], [5.649, 7.861, 7.424], [5.963, 6.54, 10.071], [9.502, 4.558, 8.488], [3.444, 2.143, 1.23], [2.839, 4.634, 2.507], [9.658, 5.818, 3.582], [10.091, 0.045, 8.415], [5.656, 2.985, 5.709], [7.414, 3.9, 0.434], [4.237, 10.301, 2.75], [8.197, 2.664, 6.535], [7.488, 6.832, 3.324], [1.495, 0.648, 4.29], [3.067, 7.004, 0.795], [9.179, 0.214, 0.649], [3.541, 9.404, 5.394]]}}, "run_times": ["melt and quench on the learned potential PET-MAD-S 1.6 (with VASP's single points, to correct its pressure), 5 runs (96 to 103 atoms): 5,996 to 6,581 s each on 4 vCPUs (AMD EPYC).", "r²SCAN+rVV10 relaxation in VASP, 6 runs (96 to 103 atoms): 166 to 483 s each on 16 vCPUs (AMD EPYC, Intel Xeon).", "r²SCAN response to a field in VASP, 4 runs (96 to 103 atoms): 646 to 1,127 s each on 16 vCPUs (AMD EPYC).", "r²SCAN+rVV10 force constants in VASP, 4 runs (96 to 103 atoms): 278 to 650 s each on 16 vCPUs (AMD EPYC, Intel Xeon).", "r²SCAN+rVV10 elastic constants in VASP, 6 runs (96 to 103 atoms): 389 to 716 s each on 16 vCPUs (AMD EPYC, Intel Xeon).", "HSE06 levels in VASP, 4 runs (96 to 103 atoms): 82 to 117 s each on 16 vCPUs (AMD EPYC).", "r²SCAN optical spectrum in VASP, 4 runs (96 to 103 atoms): 309 to 516 s each on 16 vCPUs (AMD EPYC, Intel Xeon).", "melt and quench on the learned potential PET-MAD-S 1.6 (101 atoms): 6,963 s on 4 vCPUs (AMD EPYC)."]}